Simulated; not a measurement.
{"formula": "FeNi", "space_group": "C2/m", "property": "electric field gradients and quadrupole couplings", "method": {"name": "r²SCAN", "program": "our DFT code", "known_error": "In our tests on 74 crystals, none a known magnet or with a U, 83 quadrupole couplings lay typically 10% from the measured ones, but small ones can be far off, and in four salts with nearly degenerate d orbitals Fe's Mössbauer splittings were mostly 1.6 to 3 times too large."}, "notes": ["The gradients are for atoms at rest. Vzz is the tensor's principal value of largest size. A coupling is the size of eQVzz/h, for the isotope's tabulated quadrupole moment Q (Stone, IAEA, INDC(NDS)-0833, 2021).", "The gradient at Ni is less sure than the known error says. In our repeats of gradients over 0.3 × 10²¹ V/m² that passed our other checks, our DFT code's and VASP's sizes differed by over a quarter at 17 of 48 sites of Ni and 12 of 44 of Ir, against 4% of all others.", "The gradients are those of the magnetic state, whose order, uneven filling of the orbitals or slight distortion can give a site a gradient or an asymmetry that the structure's symmetry forbids. Where it makes a site's atoms differ, the largest is given. An NQR line leaves out the hyperfine field of that order, which would split it.", "The remaining notes are on the crystal's structure and ground state.", "r²SCAN puts the magnetic metals Cr, Fe and Co too low in energy beside many of their compounds, so one that has been made can seem unstable, most of all where that element is among its competing phases.", "r²SCAN can give a metal moments that are too large, or that the real one lacks, and can choose the wrong order."], "caution": "Some of these results are doubtful; see the notes after them.", "values": {"sites": {"Fe": {"Vzz_1e21_V_per_m2": 1.87, "asymmetry": 0.39}, "Ni": {"Vzz_1e21_V_per_m2": -1.08, "asymmetry": 0.22, "Vzz_axis": "along its bonds to Fe and Ni", "isotope": "61Ni", "quadrupole_coupling_size_MHz": 4.21, "highest_NQR_line_MHz": 2.12}}}, "structure": {"cell": {"a": 8.32, "b": 2.516, "c": 4.359, "beta": 99.94}, "sites": [["Fe", "4i", 0.1212, 0, 0.3557], ["Ni", "4i", 0.3718, 0, 0.1352]], "relaxed_in": "r²SCAN", "starting_structure": "a calculated one from the Alexandria database"}, "ground_state": {"method": "r²SCAN", "program": "our DFT code", "energy_above_hull_meV_per_atom": 46, "magnetic_order": "ferromagnetic"}, "notes_on_the_results": {"notes": ["By Löwdin's projections, Ni's d orbitals hold 8.82 electrons, and dxy + dx²−y² − (dxz + dyz)/2 − dz² is −0.03, with z along the axis of Vzz. These counts move charge from anions to cations, so they compare only between sites with like neighbours, and to about 0.03 electron. A positive imbalance makes Vzz more positive, but uneven p orbitals, which aren't counted, often outweigh it.", "At Fe, a coarser mesh of k-points may change the gradient by up to a quarter, or by 0.04 × 10²¹ V/m² where it is small.", "The remaining notes are on the crystal's structure and ground state.", "The crystal lies 46 meV per atom above another structure of this formula, a measured one (COD 9010017) in space group P4/mmm."]}, "run_times": {"this_property": ["Our DFT code, r²SCAN single point with electric field gradients, 2 runs (4 atoms, spin-polarised): 83 s (8,192 k-points) and 4.3 min (21,296 k-points) on 16 vCPUs (AMD EPYC).", "Our DFT code, r²SCAN single point (4 atoms, 5,184 k-points, spin-polarised): 92 s on 16 vCPUs (AMD EPYC).", "Together these used 1.9 vCPU-hours."]}}